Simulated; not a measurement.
{"formula": "Ca3Ir2Zn3", "space_group": "Pnma", "property": "plasma frequency and Fermi velocity", "method": {"name": "r²SCAN", "program": "The DFT code and BoltzTraP2 26.3.1", "known_error": "In our tests on 28 metals, its plasma frequencies missed the measured ones by 13% in the median and were mostly too high, most of all in the magnets Fe and FeSn, at 1.7 and 2.6 times the measured."}, "notes": ["BoltzTraP2 interpolated the bands from 1000 irreducible k-points. The sums over the Fermi surface are at 300 K, without spin–orbit coupling. The plasma frequency is Drude's, unscreened. All electrons are taken to have one mean free path λ, which isn't calculated. Correlations that make electrons heavier are left out."], "values": {"plasma_frequency_eV": 2.52, "rms_fermi_velocity_1e5_m_per_s": 3.49, "resistivity_times_mean_free_path_1e-16_ohm_m2": 29.3, "lowest_plasma_frequency_eV": 2.03, "highest_plasma_frequency_eV": 2.75, "resistivity_times_mean_free_path_along_best_axis_1e-16_ohm_m2": 25.3, "resistivity_times_mean_free_path_along_worst_axis_1e-16_ohm_m2": 40.4}, "structure": {"cell": {"a": 7.851, "b": 15.211, "c": 5.683}, "sites": [["Ca", "4c", 0.1802, 0.25, 0.126], ["Ca", "8d", 0.0389, 0.1049, 0.6133], ["Ir", "8d", 0.1187, 0.6062, 0.8888], ["Zn", "4c", 0.3411, 0.25, 0.588], ["Zn", "8d", 0.173, 0.0369, 0.1096]], "relaxed_in": "r²SCAN", "starting_structure": "a calculated one from the Alexandria database"}, "ground_state": {"method": "r²SCAN", "program": "dft", "energy_above_hull_meV_per_atom": 31, "magnetic_order": "none"}, "notes_on_the_results": {"notes": ["The plasma frequency is 2.75 eV along b, 2.71 along a and 2.03 along c, with a root mean square of 2.52. On their own k-mesh, these sums have 0.42 states per eV and atom at the Fermi level.", "The resistivity times λ is 25.3 × 10⁻¹⁶ Ω m² along b, 26.3 along a and 40.4 along c, with a harmonic mean of 29.3."]}, "run_times": {"this_property": ["r²SCAN single point with band energies, 10 runs (32 atoms, 72 k-points): from 47 s (bands at 30 k-points) to 6.2 min (bands at 320 k-points) on 16 vCPUs (Intel Xeon), summing to 39 min.", "BoltzTraP2, band interpolation and Boltzmann transport, 5 runs (32 atoms, 12 bands): from 3 s (30 irreducible k-points) to 11 s (1,000 irreducible k-points) on 4 vCPUs (AMD EPYC), summing to 26 s.", "Together these used 10 vCPU-hours."]}}